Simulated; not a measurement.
{"formula": "Zn3WN4", "space_group": "Pmn2_1", "property": "a calculation that gave no result", "of": {"calculation": "a search for hops corrected by DFT", "settings": {"ion": "Zn", "by": "interstitial", "directions": 3}}, "method": {"name": "a search for hops corrected by DFT, for the crystal as relaxed in r²SCAN", "program": "UPET 0.3.1, and the DFT code"}, "notes": ["The remaining notes are on the crystal's structure and ground state.", "The gap in r²SCAN is typically 20 to 30% too narrow, by our tests."], "structure": {"cell": {"a": 6.514, "b": 5.634, "c": 5.309}, "sites": [["Zn", "2a", 0, 0.1676, 0], ["Zn", "4b", 0.2487, 0.3324, 0.4993], ["W", "2a", 0, 0.83, 0.5], ["N", "2a", 0, 0.1433, 0.6163], ["N", "2a", 0, 0.8292, 0.1498], ["N", "4b", 0.2366, 0.6735, 0.6159]], "relaxed_in": "r²SCAN", "starting_structure": "a calculated one from the Materials Project"}, "ground_state": {"method": "r²SCAN", "program": "dft", "energy_above_hull_meV_per_atom": 0, "magnetic_order": "none"}, "notes_on_the_results": {"notes": ["No barrier is given for interstitial Zn in all three directions, since what the learned potential takes for a saddle is, in DFT, lower than the place that it leads from, so the true saddle wasn't found. The search ran in the learned potential PET-MAD, in a supercell of 64 atoms that repeats every 10.1 Å, with the crystal's lattice held. The interstitial is made by adding Zn²⁺, against a uniform background charge. As the potential relaxes it, without DFT, the interstitial can rest in several forms. Form A is at (0.00, 0.47, 0.19), with 3 N at 1.91 to 1.99 Å, 1 W at 2.72 Å and 5 Zn at 2.39 to 2.58 Å. Form B, which is 0.03 eV higher, is at (0.00, 0.45, 0.80), with 3 N at 1.97 to 2.16 Å, 2 more N at 2.44 Å, 1 W at 2.71 Å and 5 Zn at 2.36 to 2.58 Å. Form C, which is 0.71 eV higher, is at (0.25, 0.01, 0.26), with 3 N at 2.00 Å, 2 W at 2.49 Å and 4 Zn at 2.45 to 2.54 Å. In r²SCAN, with the potential's correction for the cell's size, form B is the lowest, and form A is 0.03 eV higher and form C is 0.77 eV higher. Energies are counted from the interstitial's lowest form, and the potential's values, with the same correction for the cell's size, are in brackets. Those values, all of the potential's other figures below and the lengths of the hops come from structures that the potential relaxed and DFT didn't. The potential's figures are counted from its own lowest form, which it puts 0.03 eV below the one that is lowest in r²SCAN. The interstitial's hops calculated in r²SCAN are one from form A to form C, of 3.10 Å, with its saddle at 0.64 eV (0.73); one from form A to form C, in which 2 atoms move together, by 2.44 and 2.35 Å, at 0.66 eV (0.73); one from form B to form C, in which 2 atoms move together, by 2.32 and 1.93 Å, at 0.67 eV (0.74); one from form A to form C, in which 2 atoms move together, by 2.29 and 1.97 Å, at 0.81 eV (0.73); one from form B to form C, in which 2 atoms move together, by 2.37 and 2.24 Å, at 0.82 eV (0.73); one from form B to form C, in which 2 atoms move together, by 2.37 and 2.35 Å, at 0.90 eV (0.91). The potential's own energies, on structures that it relaxed and DFT didn't, give 0.73 eV. Taken as they stand, DFT's give a path in all three directions at 0.77 eV, which includes −0.01 eV for the cell's size, from structures that the potential relaxed and DFT didn't. That figure fails a check, so it may be far off, and doesn't count as a value. The path also needs 2 other kinds of hop, with lower saddles, which only the potential calculated. In the supercell the potential has 0.36 eV for the saddle that limits its own easiest path, and on the same structures, with no atom moved, a second potential, PET-OMat, has 0.32 eV."]}, "run_times": {"this_calculation": ["The learned potential PET-MAD, relaxations and nudged elastic bands for an interstitial's hops, then single points of the smaller cell in PET-OMat (65 atoms, at least 29 paths, minima and saddles relaxed again with 257 atoms): 2.4 h on 16 vCPUs (AMD EPYC).", "The learned potential PET-MAD, finite-difference Hessian to precondition DFT's steps, 9 runs (65 atoms): 36 to 78 s each on 4 vCPUs (AMD EPYC), summing to 8.2 min.", "r²SCAN single point, 19 runs (65 atoms, 1 k-point, charged cell): 8 to 28 s each on 4 vCPUs, summing to 5.2 min.", "Together these used 39 vCPU-hours."]}}